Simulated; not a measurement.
{"formula": "Zn3Te2Se", "space_group": "Cc", "property": "point defect", "of": {"defect": "interstitial H"}, "method": {"name": "r²SCAN+rVV10 supercell at one k-point, searched from several starting structures in PBEsol, corrected for its size, and set against HSE06's band edges", "program": "VASP 6.6.1, with our DFT code for the band edges and the permittivity, and pydefect 0.10.1 for the correction", "known_error": "Hydrogen's levels were 0.07 eV from measured ones on average in eight semiconductors; formation energies were 0.5 eV off for Schottky and Frenkel pairs, nearly all in halides, and a like calculation of neutral oxygen vacancies was 0.8 eV off."}, "notes": ["Charges from +1 to −1 were calculated, in a supercell of 48 atoms whose images lie 11.1 Å apart. There, at one mean-value k-point, away from Γ, VASP relaxed eleven defect structures with PBEsol, and then, with r²SCAN+rVV10, the best at each charge that the defect held. A relaxation stops, often at its first step in the second functional, once it is predicted to gain under 4 meV more in the first or 8 meV in the second, and that gain is counted. One that runs out of steps may have up to 50 meV left. The size correction (after Kumagai and Oba) uses a static permittivity of 10.1 to 10.2 by axis.", "H₂ is taken as no richer than at 1000 K and 1 bar, and all else is at 0 K.", "Only its likeliest places were calculated, so a lower one may have been missed. Only the nearest neighbours are listed, so longer bonds may be left out.", "The remaining notes are on the crystal's structure and ground state.", "The gap in r²SCAN+rVV10 is typically 20 to 30% too narrow, by our tests.", "With spin–orbit coupling a gap in r²SCAN+rVV10 is usually too narrow, so it needn't be nearer the real one than the gap without."], "structure": {"cell": {"a": 7.269, "b": 12.589, "c": 7.265, "beta": 109.43}, "sites": [["Zn", "4a", 0, 0.0751, 0], ["Zn", "4a", 0.0044, 0.2396, 0.5187], ["Zn", "4a", 0.0268, 0.4165, 0.0199], ["Te", "4a", 0.3847, 0.0846, 0.1374], ["Te", "4a", 0.3854, 0.253, 0.6371], ["Se", "4a", 0.3853, 0.42, 0.1382]], "relaxed_in": "r²SCAN+rVV10", "starting_structure": "a calculated one from the Alexandria database"}, "values": {"host_band_gap_eV": 2.23, "stable_charges": [1, -1], "transition_levels": [{"charges": "+1/-1", "above_valence_band_eV": 1.04, "below_conduction_band_eV": 1.18}], "formation_energy_with_fermi_level_at_valence_band_top_eV": {"+1": 1.24, "-1": 3.32}, "formation_energy_with_fermi_level_in_mid_gap_eV": 2.21, "growth_for_these_energies": {"favours_the_defect": "most", "chemical_potentials_from_elements_at_0_K_eV": {"H": -0.71}, "in_equilibrium_with": ["H₂ gas at 1000 K and 1 bar"]}}, "ground_state": {"method": "r²SCAN+rVV10", "program": "our DFT code", "energy_above_hull_meV_per_atom": 13, "magnetic_order": "none"}, "notes_on_the_results": {"notes": ["Aligned by the mean electrostatic potential, HSE06's valence-band top lies 0.27 eV below r²SCAN+rVV10's, and its conduction-band bottom 0.24 eV above r²SCAN+rVV10's, whose gap is 1.72 eV with the supercell's settings. These values leave out spin–orbit coupling, which narrows the ground state's gap by 0.21 eV. Unless it is said below, a deep level stays put while those edges move, so its depth changes by that edge's shift.", "The level (+1/−1) takes more than one electron at once (negative U), and there the charge 0 lies 0.36 eV higher with its hole self-trapped (and its self-interaction taken out).", "At a charge of +1, it has 1 Se at 1.50 Å, and one Zn atom has moved 0.7 Å away from it. At a charge of −1, it has 2 Zn at 1.68 to 1.74 Å.", "The following capture's numbers are only for information, and aren't settled, since one of its two states is never stable. At a charge of 0 the defect can capture an electron from the conduction-band bottom, which frees 1.54 eV. The atoms then move, by 4.6 amu^½ Å in mass-weighted distance, and give 0.51 eV to phonons, so the emission peaks at 1.03 eV. Of that relaxation, 0.08 eV is the correction for the cell's size, mostly for the ions' polarisation beyond it. The motion and its forces are only those within the cell. By the forces that set off that motion, the phonons' mean energy is 24 meV, and so the Huang–Rhys factor is 22. That makes the band 0.26 eV wide at half its height in the cold, and 0.39 eV at 300 K. The two states' parabolas cross 0.52 eV up, which is the classical barrier to capture without light. Any error in HSE06's gap passes into these energies. This capture is at the level (0/−1), 0.69 eV above the valence-band top and 1.54 eV below the conduction-band bottom. That isn't among the levels above, since the state at a charge of 0 misses being stable by 0.36 eV where it comes nearest. In that state the hole traps itself. 25% of its orbital is on one H, with 14% on one Se, 16% in all on two Zn and 7% on one Te nearby. The H's 2 bonds to Zn, of 1.68 to 1.74 Å, lengthen by between 0.17 and 0.21 Å. The angle between those two bonds opens from 117° to 130°.", "With the Fermi level at the valence-band top, the formation energy is 2.64 eV at a charge of 0. By these runs that charge is never stable."]}, "run_times": {"this_property": ["Our DFT code, r²SCAN single point, 2 runs (12 atoms): 22 s (5×5×5 k-mesh) and 29 s (36 k-points) on 4 vCPUs.", "Our DFT code, r²SCAN single point with band energies, 2 runs (12 atoms, 36 k-points): 11 s (bands at 83 k-points) and 11 s (bands at 19 k-points) on 16 vCPUs (AMD EPYC).", "Our DFT code, r²SCAN single point with band energies (12 atoms, 4×4×4 k-mesh, bands at 4 k-points): 25 s on 4 vCPUs (AMD EPYC).", "Our DFT code, HSE06 single point with band energies (12 atoms, 36 k-points, bands at 2 k-points): 2.5 min on 16 vCPUs (AMD EPYC).", "Our DFT code, r²SCAN DFPT Γ-point phonons, permittivity and Born charges with their ground state (12 atoms, 60 k-points, 5×5×5 k-mesh for the density and further k-points of its own for the field's response): 3.7 min on 16 vCPUs (AMD EPYC).", "pydefect, finite-size charge corrections, 17 runs: 1 to 3 s each on 4 vCPUs (AMD EPYC), summing to 34 s.", "Its runs, timed or not, include those on the perfect crystal, and any on an element, but not those behind its hull of competing phases."]}}